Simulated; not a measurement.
{"conductor": "Cu (fcc)", "boundary": "Σ13 (320)[001] symmetric tilt boundary", "disorientation_deg": 22.6, "guest": "Ag", "series": ["The resistance that guests add to the Σ13 (320)[001] symmetric tilt boundary of Cu (fcc)", "The resistance that Ag adds to conductors' grain boundaries"], "method": "Landauer transmission at zero bias between two semi-infinite perfect crystals, from plane-wave PAW DFT in our DFT code, in r²SCAN, PBEsol and LAK (the meta-GGA of Lebeda, Aschebrock and Kümmel), all on one structure. The junction's potential comes from a slab of 98 atoms, with about 15 Å or more of each crystal, k-points that span 38 Å or more, a Gaussian smearing of 0.1 eV and no search for lower electronic states. Each crystal's potential comes from a bulk run of its own. The plane waves fade out smoothly around 450 eV in r²SCAN, 360 eV in PBEsol and 570 eV in LAK. The conductance per area, G, is averaged over the electrons' energies at 300 K, with the atoms at rest, and is summed over 1,575 inequivalent k-points in r²SCAN, which the program refined. With G₁ and G₂ the perfect crystals' ballistic conductances, the specific resistance is 1/G − (1/G₁ + 1/G₂)/2, a formula that takes the arriving electrons' directions to be randomised. 1 fΩ m² is 10⁻¹⁵ Ω m². Those sizes and methods are of the cell with 4.34 guests per nm². The clean boundary has the same cutoffs, in its own repeat.", "structure_found_by": "The clean boundary is flat, ordered and at 0 K. 3,648 trials on interatomic potentials, ranked by the learned potential PET-MAD, proposed its forms. r²SCAN relaxed the best in a periodic bicrystal, whose boundaries are about 13 Å apart, and this is the lowest that ended soundly, or the simplest that ties with it. It was then set between two perfect crystals at r²SCAN's lattice, which were held at the offset of that bicrystal's grains, and r²SCAN relaxed the 19 Å between them again, in a slab with about 7 Å or more of each. At 1.45 guests per nm², a learned potential proposed the guest's sites, r²SCAN relaxed 7 of them, and the lowest sound one was taken. Each denser cell starts from that site in a smaller repeat, with no new search, so it needn't be the lowest form at its coverage, and whether it would form wasn't calculated. Every cell was relaxed as a bicrystal with guests at one of its two boundaries, whose grains could part and slide, and then between perfect crystals as the clean one was. The guests are an ordered array, and not a random one. The dilute guest had no moment over 0.1 μB, so no cell has spin.", "tests": "On 15 ordered grain boundaries in 11 conductors, 25 Å of each crystal in the slab changed the resistance by at most 0.5%. Relaxing a region about 10 Å thicker around each of those boundaries changed its resistance by at most 2%. As a second code, SIESTA with TBtrans repeated 200 of our smaller ordered boundaries in PBEsol, on the same structures and by the same formula. Of those, 95 had a guest, and 183 were drawn at random. It gave no result on 2 more. Our DFT code's whole resistance differed from SIESTA's by a median 1.3%, and by at most 20%. In seven null tests, in which the guest was the host's own atom in a shaken supercell, the resistance came within 1.5% of the clean boundary's, and our margin for a real change is twice that. Without the refined run, what the guests add in the main method moved by a median 0.2% of the clean boundary's resistance, and by at most 3%, in 51 cells of 19 cases. A null test at copper's coherent twin was then 3.6% off, so without that run the margin is 7% at a boundary that reflects under a tenth.", "lab_check": "We found no usable measurement of what a known amount of an impurity adds to a boundary's resistance. On elemental metals' clean boundaries this method missed its lab check, as in earlier studies, since real polycrystals resisted up to several times as much.", "the_dilute_site": {"about": "In r²SCAN, PBEsol and RPBE, on r²SCAN's structures, scaled to each method's lattice, at a fixed length and at 0 K. A negative energy favours the boundary over the guest's lowest site in the bulk. In 20 tests, twice the area moved such an energy by about 0.04 eV on average (3 to 6% of the mean size), and by 0.2 eV at most. The lab check above isn't of these energies.", "sort": "in place of Cu", "distance_from_the_boundary's_plane_A": 0.0, "segregation_energy_eV": {"r²SCAN": -0.68, "PBEsol": -0.65, "RPBE": -0.56}}, "by_coverage": [{"guests_per_nm2": 1.45, "guests'_spacing_along_their_rows_and_between_those_A": [8.4, 8.2], "doubts": ["Some of these results are doubtful; see the notes after them."], "results": {"r²SCAN": {"specific_resistance_fOhm_m2": 0.136, "conductance_per_fOhm_m2": 1.005, "perfect_crystal's_ballistic_conductance_per_fOhm_m2": 1.16, "percent_of_channels_reflected": 13.7, "program's_estimate_of_the_k_sum's_error_in_the_conductance_percent": 0.4}, "PBEsol": {"specific_resistance_fOhm_m2": 0.133, "conductance_per_fOhm_m2": 1.009, "perfect_crystal's_ballistic_conductance_per_fOhm_m2": 1.17, "percent_of_channels_reflected": 13.4, "program's_estimate_of_the_k_sum's_error_in_the_conductance_percent": 0.4}, "LAK": {"specific_resistance_fOhm_m2": 0.141, "conductance_per_fOhm_m2": 0.9979, "perfect_crystal's_ballistic_conductance_per_fOhm_m2": 1.16, "percent_of_channels_reflected": 14.1, "program's_estimate_of_the_k_sum's_error_in_the_conductance_percent": 0.5}}, "clean_boundary's_specific_resistance_fOhm_m2": {"r²SCAN": 0.117, "PBEsol": 0.116, "LAK": 0.12}, "added_resistance_fOhm_m2": {"r²SCAN": 0.019, "PBEsol": 0.017, "LAK": 0.021}, "added_as_percent_of_the_clean": {"r²SCAN": 16, "PBEsol": 15, "LAK": 17}, "agreement": "All 3 methods with a value have it raise the resistance, by 15% to 17%.", "in_r²SCAN": {"guest's_neighbours_within_1.25_times_its_shortest_bonds_A": {"Cu": [2.7, 2.7, 2.72, 2.72, 2.72, 2.72, 2.73, 2.73, 2.73, 2.73, 2.76, 2.86, 2.86]}, "widening_over_the_clean_boundary_A": 0.07, "grains'_slide_from_the_start_A": 0.0, "largest_change_in_a_distance_under_3.5_A_from_the_start_A": 0.05, "guest's_Bader_charge_e": -0.09}, "notes_on_the_results": {"doubts": ["In r²SCAN and PBEsol and LAK this cell or the clean one lacks the second, refined self-consistent run, so their difference is less sure."]}}, {"guests_per_nm2": 4.34, "guests'_spacing_along_their_rows_and_between_those_A": [3.6, 6.4], "doubts": ["Some of these results are doubtful; see the notes after them."], "results": {"r²SCAN": {"specific_resistance_fOhm_m2": 0.173, "conductance_per_fOhm_m2": 0.969, "perfect_crystal's_ballistic_conductance_per_fOhm_m2": 1.16, "percent_of_channels_reflected": 16.8, "program's_estimate_of_the_k_sum's_error_in_the_conductance_percent": 0.2}, "PBEsol": {"specific_resistance_fOhm_m2": 0.168, "conductance_per_fOhm_m2": 0.9754, "perfect_crystal's_ballistic_conductance_per_fOhm_m2": 1.17, "percent_of_channels_reflected": 16.4, "program's_estimate_of_the_k_sum's_error_in_the_conductance_percent": 0.2}, "LAK": {"specific_resistance_fOhm_m2": 0.182, "conductance_per_fOhm_m2": 0.9589, "perfect_crystal's_ballistic_conductance_per_fOhm_m2": 1.16, "percent_of_channels_reflected": 17.5, "program's_estimate_of_the_k_sum's_error_in_the_conductance_percent": 0.2}}, "clean_boundary's_specific_resistance_fOhm_m2": {"r²SCAN": 0.117, "PBEsol": 0.116, "LAK": 0.12}, "added_resistance_fOhm_m2": {"r²SCAN": 0.056, "PBEsol": 0.052, "LAK": 0.062}, "added_as_percent_of_the_clean": {"r²SCAN": 48, "PBEsol": 45, "LAK": 52}, "agreement": "All 3 methods with a value have it raise the resistance, by 45% to 52%.", "in_r²SCAN": {"guest's_neighbours_within_1.25_times_its_shortest_bonds_A": {"Cu": [2.68, 2.68, 2.73, 2.73, 2.73, 2.73, 2.74, 2.79, 2.79, 2.79, 2.79, 2.92, 2.92]}, "widening_over_the_clean_boundary_A": 0.19, "grains'_slide_from_the_start_A": 0.01, "largest_change_in_a_distance_under_3.5_A_from_the_start_A": 0.11, "guest's_Bader_charge_e": -0.08}, "notes_on_the_results": {"doubts": ["In r²SCAN and PBEsol and LAK this cell or the clean one lacks the second, refined self-consistent run, so their difference is less sure."]}}], "the_boundary": {"about": "In r²SCAN, for the clean boundary in the periodic bicrystal. A bond joins atoms within 3.05 Å. An atom is disturbed if its neighbours lie, as a root mean square, over a tenth of the shortest bond from their places in either grain.", "lattice_constants_A": [3.576, 3.576, 3.576], "energy_J_m2": 0.842, "excess_volume_A3_per_A2": 0.23, "repeat's_area_A2": 23.0, "the_boundary's_plane_is": "a mirror", "disturbed_atoms_per_nm2": 34.7, "net_bonds_missing_per_nm2": 13.0, "shortest_distances_A": {"bicrystal": {"Cu–Cu": 2.27}, "bulk": {"Cu–Cu": 2.53}}}, "structure_at_4.34_guests_per_nm2": {"guest's_place_among_the_atoms_between_counted_from_0": 19, "repeat_in_the_plane_A": [[3.5757, 0.0, 0.0], [1.7878, 6.4461, 0.0]], "lower_crystal": {"fills_the_heights_below_A": 3.128, "vectors_A": [[-3.5757, 0.0, 0.0], [-1.7878, -6.4461, 0.0], [0.0, 2.4793, 0.4959]], "atoms_A": [["Cu", 0.0, -0.008, 6.351]]}, "atoms_between_A": [["Cu", 1.788, 4.457, 3.379], ["Cu", 3.576, 0.487, 3.875], ["Cu", 3.576, 2.972, 4.364], ["Cu", 3.576, 5.449, 4.879], ["Cu", 1.789, 1.485, 5.355], ["Cu", 1.789, 3.965, 5.862], ["Cu", 0.001, -0.007, 6.364], ["Cu", 3.577, 2.484, 6.837], ["Cu", 3.577, 4.951, 7.38], ["Cu", 1.789, 0.987, 7.828], ["Cu", 1.789, 3.48, 8.356], ["Cu", 1.789, 5.931, 8.865], ["Cu", 3.577, 2.006, 9.277], ["Cu", 3.577, 4.455, 9.923], ["Cu", 1.789, 0.484, 10.282], ["Cu", 1.789, 2.996, 10.858], ["Cu", 1.789, 5.468, 11.425], ["Cu", 3.577, 1.501, 11.625], ["Cu", 1.789, 0.211, 12.792], ["Ag", 3.576, 3.916, 12.792], ["Cu", 3.576, 1.501, 13.959], ["Cu", 1.788, 5.469, 14.158], ["Cu", 1.788, 2.996, 14.725], ["Cu", 1.788, 0.484, 15.302], ["Cu", 3.576, 4.455, 15.661], ["Cu", 3.576, 2.006, 16.307], ["Cu", 1.788, 5.932, 16.718], ["Cu", 1.788, 3.48, 17.228], ["Cu", 1.788, 0.988, 17.756], ["Cu", 3.576, 4.951, 18.204], ["Cu", 3.576, 2.485, 18.747], ["Cu", 0.0, -0.007, 19.22], ["Cu", 1.788, 3.966, 19.722], ["Cu", 1.788, 1.485, 20.228], ["Cu", 3.576, 5.449, 20.705], ["Cu", 3.576, 2.973, 21.22], ["Cu", 3.576, 0.488, 21.709], ["Cu", 1.788, 4.458, 22.205]], "upper_crystal": {"fills_the_heights_above_A": 22.456, "vectors_A": [[3.5757, 0.0, 0.0], [1.7878, 6.4461, 0.0], [0.0, -2.4793, 0.4959]], "atoms_A": [["Cu", 0.0, -0.007, 19.233]]}}, "run_times": ["r²SCAN relaxation between two leads, in our DFT code (66 atoms): 12 s on one H200.", "r²SCAN relaxation of a bicrystal and its third vector, in our DFT code (150 atoms): 19 s on one H100.", "r²SCAN relaxation of a bicrystal and its third vector, in our DFT code (150 atoms): 89 s on 32 vCPUs (AMD EPYC 9755).", "r²SCAN relaxation between two leads, in our DFT code (198 atoms): 26 s on one H100.", "r²SCAN transmission in our DFT code, 3 runs (98 to 294 atoms): 50 to 442 s each on one H100.", "PBEsol transmission in our DFT code, 3 runs (98 to 294 atoms): 50 to 421 s each on one H100.", "LAK transmission in our DFT code, 2 runs (98 to 294 atoms): 119 to 602 s each on one H100.", "LAK transmission in our DFT code (98 atoms): 562 s on 32 vCPUs (AMD EPYC).", "r²SCAN relaxation of a bicrystal and its third vector, in our DFT code, 2 runs (50 atoms): 28 to 105 s each on 16 vCPUs (Intel Xeon).", "r²SCAN relaxation between two leads, in our DFT code (66 atoms): 69 s on 32 vCPUs (AMD EPYC)."]}